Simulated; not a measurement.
{"formula": "Ag3GaAl3", "space_group": "P6_3/m", "property": "optical response and colour of a metal", "method": {"name": "r²SCAN", "program": "dft", "known_error": "In our tests on 21 metals, its reflectance near 633 nm missed the measured one by 4 percentage points in the median, but by 19 to 28 in copper, TiN and AuAl₂, and in an earlier test by 38 in VN."}, "notes": ["The spectrum is that of independent particles, without local fields or spin–orbit coupling. The free electrons' damping isn't calculated, but taken as 0.1 eV. The transitions between bands are smeared by 0.1 eV, and their lifetimes, which would smooth peaks and dips, are left out.", "A reflectance is a flat surface's at normal incidence, and the colour is that of its mirror reflection in daylight. They and ε are means over polarisations. The film is free-standing and has that mean ε, and the sunlight is AM1.5G. The sphere is far smaller than the wavelength, and a value for a range is a mean over photon energy.", "r²SCAN puts the filled d bands of Ag too high, so any transitions from them begin too low, in a true metal by some tenths of an eV.", "The lowest plasmon is taken as the first energy at which ε₁ rises through zero with an ε₂ under 2, or under 5 if that zero is sharp. The strongest peak of energy loss can lie far higher. Over 8 eV ε₁ often grazes zero, so the plasmon can be many eV wide, and another zero could have counted. Its energy hasn't been tested against measurement."], "values": {"unscreened_plasma_energy_of_free_electrons_eV": 5.82, "least_unscreened_plasma_energy_over_polarisations_eV": 4.97, "polarisation_of_plasmon_and_onset": "along c", "lowest_plasmon_eV": 12.28, "interband_onset_eV": null, "reflectance_percent": {"450 nm": 78, "550 nm": 79, "633 nm": 80, "650 nm": 81}, "permittivity_at_633_nm": {"ε1": -28, "ε2": 25}, "interband_ε2": {"0.5 eV": 191, "0.75 eV": 122, "1 eV": 69, "1.25 eV": 50, "1.5 eV": 42, "2 eV": 23, "3 eV": 11, "5 eV": 2.2}, "plasmonic_quality_−ε1/ε2_at_633_nm": 1.1, "colour_CIELAB": {"L*": 91, "a*": 0, "b*": 1, "C*": 1}, "sunlight_absorbed_by_an_opaque_piece_percent": 19, "daylight_through_a_10_nm_film_percent": 14, "width_of_hyperbolic_range_eV": 0.0, "absorption_of_a_small_sphere_in_water_um2_per_um3": {"400 to 700 nm": 7.8, "700 to 1350 nm": 1.8}, "mean_interband_ε2_from_800_to_2500_nm": 88}, "structure": {"cell": {"a": 7.459, "c": 4.84}, "sites": [["Ag", "6h", 0.4638, 0.0897, 0.25], ["Ga", "2c", "1/3", "2/3", 0.25], ["Al", "6h", 0.046, 0.8092, 0.25]], "relaxed_in": "r²SCAN", "starting_structure": "a calculated one from the Alexandria database"}, "ground_state": {"method": "r²SCAN", "program": "dft", "energy_above_hull_meV_per_atom": 95, "magnetic_order": "none"}, "notes_on_the_results": {"notes": ["The free electrons' plasma energy is 5.82 eV (5.0 across c and 7.2 along c). The plasmon is given for light polarised along c, where the crystal conducts best. With the transitions between bands, the lowest plasmon lies at 12.28 eV, where that polarisation's ε₁ rises through zero and ε₂, with the free electrons' part, is 1.1.", "Up to 8 eV, the mean ε₂ of the transitions between bands has a local peak of 2.8 at 6.6 eV. For light polarised along c, the ε₂ of the transitions between bands is already over 1 at 0.3 eV, the lowest energy that is looked at, so no onset is given. A clear window, in which it stays under 1 just above the plasmon, is looked for only where the plasmon lies under 5 eV.", "At 633 nm, depending on the polarisation, it reflects 79% across c and 83% along c, a contrast of 4 points.", "The absorption of a small sphere of it in water has no strong, clear peak between 0.5 and 5 eV, but rises to 222 μm² per μm³ by 5 eV. The sphere's plasmon needs ε₁ near −3.5 and a small ε₂."]}, "run_times": {"this_property": ["r²SCAN single point with independent-particle optics (14 atoms, 324 k-points, 151 bands, k·p interpolation between the k-points): 99 s on 4 vCPUs (AMD EPYC)."]}}